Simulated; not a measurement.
{"series": "Guests as interstitials at the coincidence interface of Al3Sc(111) with Ti(0001)", "what_changes": "the guest", "about": "These values are gathered from the members' own records, and the series may have further members that aren't given here. A pair of members is compared in the methods that have both. The methods disagree on it if two put it in opposite orders, each by more than any stated margin, and it's otherwise too close to tell if one is within that margin. Signs are counted likewise. A percentage is null where the mean size is within the margin. Agreement between methods doesn't show that they're right.", "quantities": [{"quantity": "segregation energy, in eV: the guest's lowest form at the interface less its lowest in the bulk, so negative where it's bound", "methods_and_checks": ["r²SCAN relaxations, from a learned potential's search, with the other methods as single points on those structures, scaled to their own lattices. They're at 0 K, with one guest in a small periodic cell. A guest is kept to its named sort of site, in the bulk too, though it may prefer another. In our tests on 6 cases at interfaces, twice the area moved the lowest segregation energy by 0.04 eV on average (8% of the mean size, and at most 0.11 eV), and the change in the work of separation by 0.07 eV on average (8% of the mean size, and at most 0.18 eV). Harder searches on other potentials found a form over 0.05 eV lower, in the bulk or at the interface, in none of 20 random cases, and on the faces in 4 of 20. None of those tests had a compound wire or SiO2. An added guest in a conducting compound has many forms. Too few measurements could be compared to pass or fail our segregation energies at interfaces. Against the only one, a loosely measured enthalpy at Al's interface with Al₂O₃, r²SCAN bound the guest too weakly, by 57% of the measured size."], "members": [{"member": "H as an interstitial", "r²SCAN": -1.48, "PBEsol": -1.34, "RPBE": -1.34}, {"member": "B as an interstitial", "r²SCAN": -1.24, "PBEsol": -1.22, "RPBE": -1.09}, {"member": "C as an interstitial", "r²SCAN": -1.43, "PBEsol": -1.4, "RPBE": -1.29}, {"member": "N as an interstitial", "r²SCAN": -1.7, "PBEsol": -1.66, "RPBE": -1.51}, {"member": "O as an interstitial", "r²SCAN": -1.56, "PBEsol": -1.61, "RPBE": -1.41}, {"member": "F as an interstitial", "r²SCAN": -1.46, "PBEsol": -1.38, "RPBE": -1.16}], "agreement": {"margin": 0.05, "all methods": {"on_each_member's_sign": {"agree": 6, "disagree": 0}, "on_each_pair's_order": {"agree": 11, "disagree": 0, "too_close_to_tell": 4}}, "PBEsol against r²SCAN": {"on_each_member's_sign": {"agree": 6, "disagree": 0}, "on_each_pair's_order": {"agree": 11, "disagree": 0, "too_close_to_tell": 4}, "mean_difference": 0.0433, "mean_absolute_difference_as_percent_of_the_mean_size": 4.1, "mean_absolute_difference_in_changes_between_members_as_percent_of_their_mean_size": 42.1}, "RPBE against r²SCAN": {"on_each_member's_sign": {"agree": 6, "disagree": 0}, "on_each_pair's_order": {"agree": 12, "disagree": 0, "too_close_to_tell": 3}, "mean_difference": 0.178, "mean_absolute_difference_as_percent_of_the_mean_size": 12.1, "mean_absolute_difference_in_changes_between_members_as_percent_of_their_mean_size": 35.1}}}, {"quantity": "change in the ideal work of separation, in eV for each guest, when the interface is parted into two free faces, with the guest on the face of the wire", "methods_and_checks": ["r²SCAN relaxations, from a learned potential's search, with the other methods as single points on those structures, scaled to their own lattices. They're at 0 K, with one guest in a small periodic cell. A guest is kept to its named sort of site, in the bulk too, though it may prefer another. In our tests on 6 cases at interfaces, twice the area moved the lowest segregation energy by 0.04 eV on average (8% of the mean size, and at most 0.11 eV), and the change in the work of separation by 0.07 eV on average (8% of the mean size, and at most 0.18 eV). Harder searches on other potentials found a form over 0.05 eV lower, in the bulk or at the interface, in none of 20 random cases, and on the faces in 4 of 20. None of those tests had a compound wire or SiO2. An added guest in a conducting compound has many forms. This sort missed its lab check, of the sign of a guest's effect on adhesion. With the guest in the lowest form that counted on either face, r²SCAN (in some cases r²SCAN+rVV10) had the right sign in 12 of 13 cases where it lowers a measured adhesion, and in 6 of 11 where it raises one (3 of 11 before we found values on oxides' faces unsound, and stopped counting them). With the guest kept on the wire's face those were 9 of 13 and 9 of 11. Most of the measurements are loose, and a bare face can be far more reactive than a real one."], "members": [{"member": "H as an interstitial", "note": "In r²SCAN, PBEsol and RPBE, on the faces, the cell without the guest is magnetic, and the guest can change its moments. The clean Al3Sc parts more easily within itself, so this isn't where the joint would break, and its own atoms may also gain by staying on the other face.", "r²SCAN": 0.25, "PBEsol": 0.24, "RPBE": 0.21}, {"member": "B as an interstitial", "note": "A form on the faces that relaxed about 0.1 eV lower isn't counted, since in it the guest has sunk into the other material, or displaced one of its atoms. In r²SCAN, PBEsol and RPBE, on the faces, the cell without the guest is magnetic, and the guest can change its moments. The clean Al3Sc parts more easily within itself, so this isn't where the joint would break, and its own atoms may also gain by staying on the other face.", "r²SCAN": 0.22, "PBEsol": 0.37, "RPBE": 0.36}, {"member": "C as an interstitial", "note": "A form on the faces that relaxed about 1.2 eV lower isn't counted, since in it the guest has sunk into the other material, or displaced one of its atoms. In r²SCAN, PBEsol and RPBE, on the faces, the cell without the guest is magnetic, and the guest can change its moments. The clean Al3Sc parts more easily within itself, so this isn't where the joint would break, and its own atoms may also gain by staying on the other face.", "r²SCAN": 0.8, "PBEsol": 0.79, "RPBE": 0.75}, {"member": "N as an interstitial", "note": "A form on the faces that relaxed about 0.8 eV lower isn't counted, since in it the guest has sunk into the other material, or displaced one of its atoms. In r²SCAN, PBEsol and RPBE, on the faces, the cell without the guest is magnetic, and the guest can change its moments. The clean Al3Sc parts more easily within itself, so this isn't where the joint would break, and its own atoms may also gain by staying on the other face.", "r²SCAN": 1.01, "PBEsol": 1.19, "RPBE": 0.8}, {"member": "O as an interstitial", "note": "In r²SCAN, PBEsol and RPBE, on the faces, the cell without the guest is magnetic, and the guest can change its moments. The clean Al3Sc parts more easily within itself, so this isn't where the joint would break, and its own atoms may also gain by staying on the other face.", "r²SCAN": -0.1, "PBEsol": 0.02, "RPBE": -0.17}, {"member": "F as an interstitial", "note": "In r²SCAN, PBEsol and RPBE, on the faces, the cell without the guest is magnetic, and the guest can change its moments. The clean Al3Sc parts more easily within itself, so this isn't where the joint would break, and its own atoms may also gain by staying on the other face.", "r²SCAN": -1.09, "PBEsol": -1.08, "RPBE": -1.32}], "agreement": {"margin": 0.05, "all methods": {"on_each_member's_sign": {"agree": 5, "disagree": 0, "too_close_to_tell": 1}, "on_each_pair's_order": {"agree": 13, "disagree": 0, "too_close_to_tell": 2}}, "PBEsol against r²SCAN": {"on_each_member's_sign": {"agree": 5, "disagree": 0, "too_close_to_tell": 1}, "on_each_pair's_order": {"agree": 14, "disagree": 0, "too_close_to_tell": 1}, "mean_difference": 0.0733, "mean_absolute_difference_as_percent_of_the_mean_size": 13.8, "mean_absolute_difference_in_changes_between_members_as_percent_of_their_mean_size": 11.6}, "RPBE against r²SCAN": {"on_each_member's_sign": {"agree": 6, "disagree": 0}, "on_each_pair's_order": {"agree": 13, "disagree": 0, "too_close_to_tell": 2}, "mean_difference": -0.0767, "mean_absolute_difference_as_percent_of_the_mean_size": 21.3, "mean_absolute_difference_in_changes_between_members_as_percent_of_their_mean_size": 18.0}}}, {"quantity": "change in the ideal work of separation, in eV for each guest, when the interface is parted into two free faces, with the guest on the face of the other material", "methods_and_checks": ["r²SCAN relaxations, from a learned potential's search, with the other methods as single points on those structures, scaled to their own lattices. They're at 0 K, with one guest in a small periodic cell. A guest is kept to its named sort of site, in the bulk too, though it may prefer another. In our tests on 6 cases at interfaces, twice the area moved the lowest segregation energy by 0.04 eV on average (8% of the mean size, and at most 0.11 eV), and the change in the work of separation by 0.07 eV on average (8% of the mean size, and at most 0.18 eV). Harder searches on other potentials found a form over 0.05 eV lower, in the bulk or at the interface, in none of 20 random cases, and on the faces in 4 of 20. None of those tests had a compound wire or SiO2. An added guest in a conducting compound has many forms. This sort missed its lab check, of the sign of a guest's effect on adhesion. With the guest in the lowest form that counted on either face, r²SCAN (in some cases r²SCAN+rVV10) had the right sign in 12 of 13 cases where it lowers a measured adhesion, and in 6 of 11 where it raises one (3 of 11 before we found values on oxides' faces unsound, and stopped counting them). With the guest kept on the wire's face those were 9 of 13 and 9 of 11. Most of the measurements are loose, and a bare face can be far more reactive than a real one."], "members": [{"member": "H as an interstitial", "note": "In r²SCAN, PBEsol and RPBE, on the faces, the cell without the guest is magnetic, and the guest can change its moments. The clean Al3Sc parts more easily within itself, so this isn't where the joint would break, and its own atoms may also gain by staying on the other face.", "r²SCAN": -0.44, "PBEsol": -0.42, "RPBE": -0.48}, {"member": "B as an interstitial", "note": "A form on the faces that relaxed about 0.1 eV lower isn't counted, since in it the guest has sunk into the other material, or displaced one of its atoms. In r²SCAN, PBEsol and RPBE, on the faces, the cell without the guest is magnetic, and the guest can change its moments. The clean Al3Sc parts more easily within itself, so this isn't where the joint would break, and its own atoms may also gain by staying on the other face.", "r²SCAN": -0.61, "PBEsol": -0.74, "RPBE": -0.56}, {"member": "C as an interstitial", "note": "A form on the faces that relaxed about 1.2 eV lower isn't counted, since in it the guest has sunk into the other material, or displaced one of its atoms. In r²SCAN, PBEsol and RPBE, on the faces, the cell without the guest is magnetic, and the guest can change its moments. The clean Al3Sc parts more easily within itself, so this isn't where the joint would break, and its own atoms may also gain by staying on the other face.", "r²SCAN": 0.13, "PBEsol": -0.09, "RPBE": -0.02}, {"member": "N as an interstitial", "note": "A form on the faces that relaxed about 0.8 eV lower isn't counted, since in it the guest has sunk into the other material, or displaced one of its atoms. In r²SCAN, PBEsol and RPBE, on the faces, the cell without the guest is magnetic, and the guest can change its moments. The clean Al3Sc parts more easily within itself, so this isn't where the joint would break, and its own atoms may also gain by staying on the other face.", "r²SCAN": -0.61, "PBEsol": -0.69, "RPBE": -0.94}, {"member": "O as an interstitial", "note": "In r²SCAN, PBEsol and RPBE, on the faces, the cell without the guest is magnetic, and the guest can change its moments. The clean Al3Sc parts more easily within itself, so this isn't where the joint would break, and its own atoms may also gain by staying on the other face.", "r²SCAN": -1.34, "PBEsol": -1.48, "RPBE": -1.53}, {"member": "F as an interstitial", "note": "In r²SCAN, PBEsol and RPBE, on the faces, the cell without the guest is magnetic, and the guest can change its moments. The clean Al3Sc parts more easily within itself, so this isn't where the joint would break, and its own atoms may also gain by staying on the other face.", "r²SCAN": -2.13, "PBEsol": -2.23, "RPBE": -2.31}], "agreement": {"margin": 0.05, "all methods": {"on_each_member's_sign": {"agree": 5, "disagree": 1}, "on_each_pair's_order": {"agree": 14, "disagree": 0, "too_close_to_tell": 1}}, "PBEsol against r²SCAN": {"on_each_member's_sign": {"agree": 5, "disagree": 1}, "on_each_pair's_order": {"agree": 14, "disagree": 0, "too_close_to_tell": 1}, "mean_difference": -0.108, "mean_absolute_difference_as_percent_of_the_mean_size": 13.1, "mean_absolute_difference_in_changes_between_members_as_percent_of_their_mean_size": 10.1}, "RPBE against r²SCAN": {"on_each_member's_sign": {"agree": 5, "disagree": 0, "too_close_to_tell": 1}, "on_each_pair's_order": {"agree": 14, "disagree": 0, "too_close_to_tell": 1}, "mean_difference": -0.14, "mean_absolute_difference_as_percent_of_the_mean_size": 17.9, "mean_absolute_difference_in_changes_between_members_as_percent_of_their_mean_size": 17.0}}}]}